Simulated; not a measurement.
{"formula": "Ca2ZnP2", "space_group": "P2_1/c", "property": "band gap", "method": {"name": "HSE06, without phonons or spin–orbit coupling, but for the values that name the coupling", "program": "dft", "known_error": "In our tests on 150 semiconductors to which it gave 1 to 4 eV, HSE06 missed the measured gap by 0.3 eV on average, and was up to about 1 eV too narrow in ionic ones."}, "structure": {"cell": {"a": 8.564, "b": 7.24, "c": 7.089, "beta": 94.09}, "sites": [["Ca", "4e", 0.0855, 0.2397, 0.0157], ["Ca", "4e", 0.3433, 0.6921, 0.974], ["Zn", "4e", 0.3772, 0.0899, 0.8351], ["P", "4e", 0.1355, 0.5635, 0.2484], ["P", "4e", 0.3923, 0.1043, 0.2039]], "relaxed_in": "r²SCAN", "starting_structure": "a calculated one from the Alexandria database"}, "values": {"band_gap_eV": 1.94, "gap_type": "direct", "valence_top_at": "Γ", "conduction_bottom_at": "Γ", "least_direct_gap_eV": 1.94, "band_gap_with_spin_orbit_eV": 1.93}, "ground_state": {"method": "r²SCAN", "program": "dft", "energy_above_hull_meV_per_atom": 30, "band_gap_eV": 1.55, "magnetic_order": "none"}, "notes_on_the_results": {"notes": ["The gap with spin–orbit coupling is HSE06's, less the 0.01 eV that the coupling takes from the gap in r²SCAN on this structure.", "The remaining notes are on the crystal's structure and ground state.", "The crystal lies 30 meV per atom above another structure of this formula, one built by analogy with a form of Ca₂CdP₂, in space group Cmc2_1."]}, "run_times": {"this_property": ["HSE06 single point with band energies (20 atoms, 24 k-points, bands at 3 k-points): 26 s on 16 vCPUs (AMD EPYC).", "r²SCAN+SOC single point with band energies (20 atoms, 24 k-points, with a search for the band edges over many further k-points): 24 s on 16 vCPUs (AMD EPYC).", "Together these used 13 vCPU-minutes.", "Of these, the runs added for a study of the band edges with spin–orbit coupling (methods run: r²SCAN+SOC) used 6.4 vCPU-minutes.", "A calculation may also rest on runs that weren't added for it."]}}